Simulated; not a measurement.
{"formula": "ZrSiO4", "space_group": "I4_1/amd", "property": "phonon-limited carrier mobility", "of": {"carriers": "electrons"}, "method": {"name": "Iterated Boltzmann equation with all phonons and electron–phonon matrix elements in PBEsol at the structure given, dipoles and quadrupoles included, on bands that our own script fitted to HSE06's, without spin–orbit coupling", "program": "ABINIT 10.8.3, and our DFT code for HSE06's bands", "known_error": "It leaves out defects and polarons, and in our tests on oxides of early transition metals, for KTaO₃'s and anatase's electrons, it gave five and eight times the measured mobilities."}, "notes": ["The conductivity mass is the harmonic mean over three axes.", "Values without an axis are means over directions.", "The acoustic phonons' share is that of the resistivity's mean over directions, on the coarser mesh of wavevectors.", "The remaining notes are on the crystal's structure and ground state.", "The gap in r²SCAN is typically 20 to 30% too narrow, by our tests."], "caution": "Some of these results are doubtful; see the notes after them.", "structure": {"origin_choice": 2, "cell": {"a": 6.624, "c": 5.988}, "sites": [["Zr", "4a", 0, 0.75, 0.125], ["Si", "4b", 0, 0.25, 0.375], ["O", "16h", 0, 0.066, 0.1959]], "relaxed_in": "r²SCAN", "starting_structure": "a measured one from the Crystallography Open Database"}, "values": {"drift_mobility_300K_cm2_per_V_s": 5.2, "drift_mobility_by_axis_300K_cm2_per_V_s": {"a": 6.8, "c": 1.8}, "weighted_mobility_300K_cm2_per_V_s": 170, "diffusion_coefficient_300K_cm2_per_s": 0.13, "momentum_relaxation_time_300K_fs": 9.0, "acoustic_branches_share_of_resistance_to_nearest_5_percent": 5, "conductivity_mass_300K_in_electron_masses": 3.1, "conductivity_mass_by_axis_300K_in_electron_masses": {"a": 2.3, "c": 11}, "density_of_states_mass_of_all_valleys_300K_in_electron_masses": 10, "effective_density_of_states_300K_1e19_per_cm3": 81, "modelled_seebeck_coefficient_at_1e18_per_cm3_300K_microvolt_per_K": -710, "modelled_highest_power_factor_300K_microwatt_per_cm_K2": 11, "electronic_permittivity": 3.7, "static_permittivity": 12.5, "highest_phonon_energy_meV": 137}, "ground_state": {"method": "r²SCAN", "program": "our DFT code", "energy_above_hull_meV_per_atom": 0, "magnetic_order": "none"}, "notes_on_the_results": {"notes": ["The electrons lie in eight valleys near k = (0.42, 0.42, 0.5) in the cell's reciprocal vectors. The band nearest the gap holds 93% of the electrons, and the next bands hold the rest. The valleys' places and number are PBEsol's.", "The permittivities are PBEsol's, with its gap widened by 1.82 eV, as much as HSE06 widens it between PBEsol's edges. 1/ε∞ − 1/ε₀, together with the polar phonons' energy, sets how strongly those of long wavelength scatter. At shorter wavelengths the scattering keeps more of PBEsol's own screening.", "The Seebeck coefficient and the power factor are from a model with these carriers alone, in which the conductivity is a power of the energy, fitted to the Boltzmann equation's solution. The power factor is the highest within the doping that the model covers, at about 5 × 10²⁰ per cm³. The model leaves out scattering by dopants, screening by their carriers, and phonon drag. In our tests on 19 samples of seven crystals, within the doping that it covers, it gave 0.3 to 1.4 times the measured Seebeck coefficients, and typically 0.8 times. It gave 1.2 to 6 times four measured power factors. Whether a crystal with so wide a gap can be doped that far isn't calculated. With a third as many wavevectors the power factor is 17% higher.", "With PBEsol's own bands (conductivity mass 3.2 mₑ) and electronic permittivity (4.2), the mobility would be about the same. With a third as many wavevectors for the carriers, the mobility is 10% higher, so a finer mesh would probably lower it further. That is for the mean. The coarser mesh gives 7.5 in the basal plane and 2 along c.", "The electrons are so heavy that they may be trapped as polarons and hop. Their mobility would then be far lower than this."]}, "run_times": {"this_property": ["ABINIT, PBEsol search for band valleys with its ground state (12 atoms): 8.7 min on 32 vCPUs (AMD EPYC).", "ABINIT, PBEsol DFPT electron–phonon coupling with its ground state and iterative Boltzmann mobilities (12 atoms, 3×3×3 q-mesh, k-meshes up to 14×14×14 near the band edge): 2.0 h on 60 vCPUs (AMD EPYC)."]}}